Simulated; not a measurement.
{"formula": "Pd6PtAu5", "space_group": "Immm", "property": "Mössbauer parameters", "of": {"nucleus": "197Au"}, "method": {"name": "r²SCAN", "program": "dft", "known_error": "Those of linear gold(I) were 11 to 38% too small, and those of square-planar gold(III) up to 1.9 mm/s off, most of all where the measured one is near zero."}, "notes": ["Spin–orbit coupling is left out, which can move the gradients at and beside Pt and Au. In our tests it moved some heavy elements' by next to nothing, and Bi's in Bi₂Se₃ by over half."], "caution": "Some of these results are doubtful; see the notes after them.", "values": {"sites": {"Au1": {"isomer_shift_mm_per_s": null, "quadrupole_splitting_mm_per_s": -0.33, "Vzz_1e21_V_per_m2": -3.14, "asymmetry": 0.08, "Vzz_axis": "along c"}, "Au2": {"isomer_shift_mm_per_s": null, "quadrupole_splitting_mm_per_s": -0.12}, "Au3": {"isomer_shift_mm_per_s": null, "quadrupole_splitting_mm_per_s": 0.1}}}, "structure": {"cell": {"a": 4, "b": 7.93, "c": 12.088}, "sites": [["Pd", "4g", 0, 0.2451, 0], ["Pd", "8l", 0, 0.2518, 0.3342], ["Pt", "2b", 0, 0.5, 0.5], ["Au", "2c", 0.5, 0.5, 0], ["Au", "4i", 0, 0, 0.1664], ["Au", "4j", 0.5, 0, 0.334]], "relaxed_in": "r²SCAN", "starting_structure": "a calculated one from the Alexandria database"}, "ground_state": {"method": "r²SCAN", "program": "dft", "energy_above_hull_meV_per_atom": 30, "magnetic_order": "none"}, "notes_on_the_results": {"notes": ["The parameters are for atoms at rest. Velocities are for the γ ray of 77.3 keV. The splitting has the sign of eQVzz, for the ground level's tabulated quadrupole moment Q of +547 mb (Stone, IAEA, INDC(NDS)-0833, 2021). A site's number counts its element's sites in the structure's order.", "At Au1 the isomer shift comes out as +0.37 mm/s.", "At Au1, a coarser mesh of k-points changes the quadrupole splitting by 0.02 mm/s.", "At Au2 the isomer shift comes out as +0.47 mm/s.", "At Au2, a coarser mesh of k-points changes the quadrupole splitting by 0.04 mm/s.", "So its gradient, in 10²¹ V/m², isn't given as a value: Vzz = −1.13 along a and η = 0.25.", "At Au3 the isomer shift comes out as +0.18 mm/s.", "At Au3, a coarser mesh of k-points changes the quadrupole splitting by 0.04 mm/s.", "So its gradient, in 10²¹ V/m², isn't given as a value: Vzz = +0.93 along c and η = 0.33.", "By Löwdin's projections in the DFT code, Au1's d orbitals hold 9.73 electrons, and dxy + dx²−y² − (dxz + dyz)/2 − dz² is −0.01, with z along the axis of Vzz; Au2's d orbitals hold 9.71 electrons, and dxy + dx²−y² − (dxz + dyz)/2 − dz² is 0.00, with z along the axis of Vzz; Au3's d orbitals hold 9.73 electrons, and dxy + dx²−y² − (dxz + dyz)/2 − dz² is +0.01, with z along the axis of Vzz. These counts move charge from anions to cations, so they compare only between sites with like neighbours, and to about 0.03 electron. A positive imbalance makes Vzz more positive, but uneven p orbitals, which aren't counted, often outweigh it.", "The isomer shift is against a source in Pt, from the density at the nucleus by a straight line that is fitted to the measured shifts of 12 sites. It misses those by nearly a fifth of their range, so the shift isn't given as a value."]}, "run_times": {"this_property": ["r²SCAN single point with electric field gradients (12 atoms, 1,080 k-points): 2.7 min on 4 vCPUs (Intel Xeon).", "r²SCAN single point with electric field gradients on a coarser k-mesh as a check (12 atoms, 540 k-points): 78 s on 4 vCPUs (Intel Xeon).", "r²SCAN single point (12 atoms, 432 k-points): 74 s on 4 vCPUs (Intel Xeon).", "Together these used 21 vCPU-minutes."]}}